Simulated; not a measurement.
{"material": "amorphous SiO₂/largely crystalline HfO₂ with an oxide layer of 75% Ge and 25% Th", "family": "dipole layers between amorphous silica and largely crystalline hafnia", "design": {"dopant": "Ge", "codopant": "Th", "share": 25}, "added_cations_1e14_per_cm2": {"Ge": 5.44, "Th": 1.81}, "method": "Learned potentials made this structure. NEP89 quenched the two films, and PET-MAD relaxed them, and then, with every mass set to 25 u, melted the middle of the stack at 5000 K, held it at 3200 K for 4.5 ps, cooled it to 1400 K in 9 ps and then to 100 K, and relaxed it. r²SCAN at 500 eV (PAW, Γ point, dipole correction) then relaxed it for up to 12 steps, towards 0.12 eV/Å. Atoms tagged 0 stayed where the potentials put them, and those tagged 2 moved as one body. The undoped stacks' and crystalline oxides' values were calculated beforehand in the DFT code, with the same PAW files. A threshold shift is the vacuum step of a blank, which is the same stack with a layer of HfO₂, less this stack's.", "check_against_measurements": "This method missed its check: for six elements, differences between mean shifts were 0.32 V off, where 0.25 was allowed and predicting no change gives 0.44. That supports a large change's direction, and not its size. The other quantities are unchecked. No measured shift was compared for Ge. No measured shift was compared for Th.", "limits": "There is no silicon channel, gate metal or fixed charge, and the layer was put at the interface by hand. The potentials have no explicit long-range electrostatics. PET-MAD's energies favour large dipoles more than r²SCAN's do, so it probably exaggerates differences between layers. The slab's free faces can set its gap. The melt's height is fixed by an assumed volume for each oxide, which the added thickness mostly repeats.", "note": "This is one small glass. Its step scatters from glass to glass by 0.6 to 1.2 V, depending on the layer, so only the mean of many is a prediction. A state's shares are as the DFT code divides it among the atoms, and another division would give other shares.", "zero_of_the_shifts": "The blank only adds HfO₂ to HfO₂, which should shift nothing, yet its vacuum step lies 0.26 ± 0.05 V from that of the stack with no layer, for an unknown cause. So the zero of these shifts is unsure by about that much, and those from the blank were mostly more negative than the measured ones. This layer's mean shift is negative from the blank and positive from the stack with no layer, so the calculation doesn't show which way it moves a threshold.", "threshold_shift_of_all_cells_V": {"mean": -0.106, "standard_error": 0.07, "cells": 124, "mean_from_the_stack_with_no_layer": 0.166}, "r2SCAN": {"vacuum_step_hafnia_less_silica_eV": -1.888, "slab_gap_eV": 4.22, "highest_filled_state_shares": {"O": 0.95, "Si": 0.01, "Hf": 0.01, "Ge": 0.01, "Th": 0.01}, "lowest_empty_state_shares": {"O": 0.42, "Si": 0.0, "Hf": 0.54, "Ge": 0.02, "Th": 0.01}, "threshold_shift_V": 0.295, "largest_force_left_eV_per_angstrom": 0.055, "dopants": {"Ge": {"effective_coordination_number": 4.12, "oxygen_bond_angstrom": 1.769, "share_of_its_oxygens_on_Si": 0.24, "share_of_its_oxygens_on_Hf": 0.52}, "Th": {"effective_coordination_number": 5.07, "oxygen_bond_angstrom": 2.338, "share_of_its_oxygens_on_Si": 0.54, "share_of_its_oxygens_on_Hf": 0.31}}, "Si_O_Si_bridges": 42, "oxygens_on_one_Si": 12, "O_O_bonds": 0}, "structure_from_the_learned_potentials": {"cell_angstrom": [10.5, 10.5, 29.0], "elements": "O O O Si O Si O Si O O O Si Si O Si O Si O O Si O O O Si Si O O O Si Si O Si O Si O Si O Si O Si O O Si O Si O O O O Si O O O O O O O O O O Si O Si O Si O O O O O Si O O O O O Hf O Hf Hf Hf Hf O O O O Hf O O Hf O O Hf O O Hf O O Hf O O O Hf O O O O Hf O Hf Hf O O O Hf O Hf O Hf O Hf O O Hf O O O O O O O O O O Hf Hf O Hf O Hf O O Hf O O Ge O O O O O O Ge O O Ge Ge Ge Ge Th O O O Th O O O O", "tags": "000101100101110000010110110111000110101010011011010010101100001101010001111121112211212122222212221121112121221222111212111222212112112122122112111111111111111111111111", "positions_angstrom": [[5.747, 2.725, 7.694], [1.735, 3.892, 5.725], [0.318, 4.396, 7.872], [6.257, 3.062, 9.202], [6.294, 5.914, 7.554], [5.398, 3.985, 11.852], [0.584, 4.046, 10.542], [0.259, 4.372, 6.245], [9.318, 0.576, 5.464], [6.147, 7.697, 12.147], [5.131, 6.697, 5.458], [9.86, 7.614, 10.953], [0.428, 5.181, 9.373], [7.921, 0.608, 11.929], [8.843, 1.992, 6.124], [10.344, 5.91, 5.841], [7.461, 5.685, 8.656], [9.013, 8.357, 6.104], [1.593, 8.544, 7.828], [6.474, 1.248, 11.579], [6.5, 4.325, 5.503], [5.804, 8.854, 9.813], [10.461, 10.391, 12.326], [5.953, 2.95, 6.105], [1.728, 7.889, 9.292], [6.483, 2.767, 12.262], [3.918, 0.04, 8.691], [9.813, 6.143, 10.198], [6.812, 7.876, 10.698], [4.347, 8.961, 9.054], [9.634, 3.344, 5.634], [9.035, 6.769, 6.306], [1.346, 0.962, 8.496], [0.098, 3.831, 12.111], [6.624, 2.454, 15.107], [6.416, 5.857, 5.925], [0.472, 8.457, 10.124], [2.049, 9.017, 6.345], [5.3, 3.931, 10.222], [10.226, 0.905, 8.527], [6.935, 6.444, 9.963], [4.352, 7.884, 7.797], [3.193, 3.701, 6.454], [1.658, 6.253, 9.203], [2.916, 3.755, 13.645], [0.735, 9.336, 5.488], [3.125, 8.378, 9.973], [5.213, 0.491, 12.226], [9.304, 1.963, 7.693], [6.893, 1.323, 16.234], [8.743, 6.346, 7.878], [9.842, 10.011, 7.8], [1.405, 3.874, 13.065], [4.4, 3.028, 5.54], [6.493, 1.645, 9.974], [3.531, 5.275, 6.934], [6.141, 5.102, 12.742], [3.906, 3.723, 12.366], [7.236, 1.981, 5.789], [2.794, 10.474, 6.453], [9.833, 9.723, 6.2], [7.792, 6.409, 5.35], [9.488, 0.926, 11.616], [7.07, 2.171, 17.684], [3.943, 6.858, 6.561], [9.724, 0.958, 10.035], [7.516, 4.09, 8.973], [9.43, 4.754, 12.756], [2.828, 7.73, 5.747], [3.059, 2.506, 7.576], [2.815, 0.906, 7.805], [10.441, 7.666, 12.501], [2.269, 7.994, 19.8], [0.289, 2.726, 18.056], [2.418, 7.662, 16.61], [0.171, 8.218, 18.251], [0.425, 5.618, 23.219], [3.281, 4.949, 14.663], [9.35, 4.174, 18.206], [7.405, 1.28, 19.554], [2.176, 8.283, 22.115], [7.424, 5.619, 23.219], [5.681, 0.219, 19.619], [7.467, 7.341, 17.655], [7.425, 6.871, 21.636], [1.873, 0.214, 19.314], [9.174, 8.282, 22.118], [3.842, 9.854, 18.274], [7.422, 4.147, 21.832], [5.671, 3.031, 22.121], [0.423, 9.398, 21.832], [9.172, 4.471, 23.647], [7.425, 0.367, 23.225], [7.422, 1.62, 21.644], [2.355, 9.37, 13.459], [0.424, 0.366, 23.226], [5.678, 9.72, 23.647], [2.174, 4.469, 23.649], [0.356, 1.466, 19.569], [2.466, 0.21, 16.125], [7.427, 9.4, 21.828], [3.742, 5.126, 17.843], [7.377, 6.475, 19.599], [5.901, 2.78, 19.986], [5.669, 1.663, 23.598], [5.774, 8.007, 19.928], [2.172, 6.911, 23.587], [0.584, 6.622, 19.524], [5.674, 6.914, 23.589], [3.923, 5.619, 23.217], [5.513, 3.935, 18.319], [3.92, 4.146, 21.829], [9.172, 9.718, 23.65], [9.175, 1.661, 23.598], [1.964, 9.295, 17.654], [7.701, 9.936, 18.244], [3.845, 6.339, 16.031], [2.171, 1.659, 23.6], [5.742, 9.186, 18.122], [5.671, 4.473, 23.643], [3.918, 6.678, 19.436], [5.513, 5.428, 19.746], [7.389, 4.807, 18.329], [2.172, 3.028, 22.124], [0.424, 6.87, 21.634], [3.924, 6.871, 21.634], [2.176, 9.717, 23.645], [8.275, 0.603, 15.773], [9.176, 6.912, 23.591], [4.753, 7.457, 17.666], [2.244, 5.453, 19.805], [0.424, 1.619, 21.642], [2.095, 2.682, 20.011], [3.954, 2.535, 18.231], [9.172, 3.031, 22.123], [2.13, 3.894, 18.32], [3.921, 1.62, 21.642], [5.677, 8.283, 22.115], [9.281, 5.555, 19.721], [3.926, 0.366, 23.225], [3.928, 9.399, 21.831], [9.016, 2.776, 19.879], [3.788, 1.055, 19.526], [0.424, 4.146, 21.832], [8.387, 8.325, 10.847], [9.292, 9.295, 18.73], [2.136, 3.302, 16.413], [9.831, 2.388, 12.219], [6.353, 9.401, 14.204], [0.545, 5.26, 17.958], [7.397, 6.605, 14.727], [5.77, 5.176, 16.342], [0.635, 9.112, 13.29], [5.708, 0.201, 16.444], [10.348, 9.249, 14.89], [6.263, 7.702, 13.892], [7.322, 6.0, 16.507], [1.942, 1.82, 15.612], [9.936, 0.214, 15.762], [4.321, 10.217, 14.167], [0.258, 1.62, 15.121], [4.644, 7.571, 14.629], [10.419, 10.454, 17.471], [7.727, 4.12, 13.985], [3.043, 2.152, 14.227], [9.315, 0.186, 19.888], [8.918, 8.041, 19.985], [8.647, 4.823, 16.197]]}, "structure_after_r2SCAN": {"cell_angstrom": [10.5, 10.5, 29.0], "elements": "O O O Si O Si O Si O O O Si Si O Si O Si O O Si O O O Si Si O O O Si Si O Si O Si O Si O Si O Si O O Si O Si O O O O Si O O O O O O O O O O Si O Si O Si O O O O O Si O O O O O Hf O Hf Hf Hf Hf O O O O Hf O O Hf O O Hf O O Hf O O Hf O O O Hf O O O O Hf O Hf Hf O O O Hf O Hf O Hf O Hf O O Hf O O O O O O O O O O Hf Hf O Hf O Hf O O Hf O O Ge O O O O O O Ge O O Ge Ge Ge Ge Th O O O Th O O O O", "tags": "000101100101110000010110110111000110101010011011010010101100001101010001111121112211212122222212221121112121221222111212111222212112112122122112111111111111111111111111", "positions_angstrom": [[5.747, 2.725, 7.694], [1.735, 3.892, 5.725], [0.318, 4.396, 7.872], [6.245, 3.079, 9.166], [6.294, 5.914, 7.554], [5.195, 3.985, 11.692], [0.483, 4.026, 10.468], [0.259, 4.372, 6.245], [9.318, 0.576, 5.464], [6.1, 7.735, 12.002], [5.131, 6.697, 5.458], [9.827, 7.644, 10.882], [0.41, 5.202, 9.339], [7.766, 0.591, 11.866], [8.843, 1.992, 6.124], [10.344, 5.91, 5.841], [7.461, 5.685, 8.656], [9.013, 8.357, 6.104], [1.593, 8.544, 7.828], [6.335, 1.229, 11.46], [6.5, 4.325, 5.503], [5.835, 8.902, 9.709], [10.301, 10.48, 12.381], [5.953, 2.95, 6.105], [1.744, 7.894, 9.295], [6.257, 2.754, 12.115], [3.918, 0.04, 8.691], [9.801, 6.178, 10.14], [6.815, 7.92, 10.589], [4.348, 8.972, 9.029], [9.634, 3.344, 5.634], [9.035, 6.769, 6.306], [1.346, 0.962, 8.496], [-0.085, 3.852, 11.999], [6.369, 2.453, 14.806], [6.416, 5.857, 5.925], [0.498, 8.479, 10.132], [2.049, 9.017, 6.345], [5.2, 3.95, 10.069], [10.226, 0.905, 8.527], [6.937, 6.449, 9.949], [4.352, 7.884, 7.797], [3.193, 3.701, 6.454], [1.658, 6.257, 9.208], [2.744, 3.74, 13.432], [0.735, 9.336, 5.488], [3.146, 8.375, 9.968], [5.049, 0.459, 12.017], [9.304, 1.963, 7.693], [6.661, 1.346, 15.933], [8.743, 6.346, 7.878], [9.842, 10.011, 7.8], [1.198, 3.8, 12.971], [4.4, 3.028, 5.54], [6.466, 1.64, 9.879], [3.531, 5.275, 6.934], [5.923, 5.102, 12.575], [3.68, 3.7, 12.112], [7.236, 1.981, 5.789], [2.794, 10.474, 6.453], [9.833, 9.723, 6.2], [7.792, 6.409, 5.35], [9.328, 0.947, 11.581], [6.851, 2.195, 17.366], [3.943, 6.858, 6.561], [9.698, 0.942, 10.028], [7.516, 4.09, 8.973], [9.304, 4.86, 12.588], [2.828, 7.73, 5.747], [3.059, 2.506, 7.576], [2.815, 0.906, 7.805], [10.302, 7.69, 12.456], [1.993, 8.019, 19.424], [0.039, 2.745, 17.704], [2.191, 7.665, 16.343], [-0.113, 8.253, 17.898], [0.146, 5.626, 22.854], [3.128, 4.982, 14.366], [9.085, 4.17, 17.886], [7.142, 1.285, 19.222], [1.897, 8.29, 21.75], [7.145, 5.627, 22.854], [5.426, 0.225, 19.294], [7.245, 7.336, 17.354], [7.147, 6.879, 21.271], [1.644, 0.226, 19.022], [8.895, 8.29, 21.753], [3.599, 9.845, 17.952], [7.144, 4.155, 21.467], [5.392, 3.039, 21.756], [0.145, 9.405, 21.467], [8.894, 4.479, 23.282], [7.147, 0.374, 22.86], [7.143, 1.628, 21.279], [2.2, 9.35, 13.32], [0.146, 0.373, 22.861], [5.4, 9.727, 23.282], [1.895, 4.477, 23.284], [0.094, 1.45, 19.195], [2.206, 0.274, 15.91], [7.148, 9.408, 21.463], [3.476, 5.158, 17.498], [7.1, 6.459, 19.266], [5.601, 2.775, 19.625], [5.39, 1.671, 23.233], [5.501, 8.013, 19.589], [1.894, 6.919, 23.222], [0.293, 6.64, 19.154], [5.395, 6.922, 23.224], [3.644, 5.626, 22.852], [5.23, 3.958, 17.96], [3.642, 4.153, 21.464], [8.893, 9.725, 23.285], [8.897, 1.669, 23.233], [1.708, 9.304, 17.364], [7.448, 9.956, 17.906], [3.624, 6.385, 15.72], [1.893, 1.667, 23.235], [5.494, 9.201, 17.807], [5.393, 4.481, 23.278], [3.646, 6.7, 19.075], [5.225, 5.435, 19.393], [7.12, 4.798, 18.021], [1.893, 3.036, 21.759], [0.145, 6.878, 21.269], [3.646, 6.879, 21.269], [1.898, 9.724, 23.28], [8.059, 0.647, 15.473], [8.898, 6.92, 23.226], [4.549, 7.467, 17.325], [1.966, 5.482, 19.449], [0.145, 1.626, 21.277], [1.82, 2.7, 19.648], [3.678, 2.55, 17.85], [8.893, 3.038, 21.758], [1.853, 3.929, 17.974], [3.642, 1.628, 21.277], [5.398, 8.29, 21.75], [9.012, 5.558, 19.388], [3.648, 0.374, 22.86], [3.65, 9.406, 21.466], [8.758, 2.773, 19.53], [3.544, 1.083, 19.168], [0.145, 4.153, 21.467], [8.379, 8.385, 10.716], [9.023, 9.319, 18.425], [1.859, 3.402, 16.048], [9.527, 2.468, 12.129], [6.241, 9.458, 14.062], [0.263, 5.283, 17.614], [7.242, 6.639, 14.506], [5.539, 5.183, 16.041], [0.487, 9.125, 13.231], [5.458, 0.254, 16.174], [10.234, 9.251, 14.847], [6.134, 7.777, 13.725], [7.097, 5.994, 16.217], [1.718, 1.862, 15.342], [9.72, 0.272, 15.547], [4.16, 10.258, 13.97], [0.035, 1.651, 14.853], [4.488, 7.629, 14.376], [10.154, 10.561, 17.273], [7.571, 4.111, 13.724], [2.905, 2.148, 14.015], [9.039, 0.186, 19.612], [8.653, 8.04, 19.642], [8.409, 4.793, 15.916]]}, "run_times": ["melt and quench of 2 cells with the learned potential PET-MAD, 64 runs (168 atoms): 2,076 to 5,942 s each on 4 vCPUs (AMD EPYC, Intel Xeon).", "r²SCAN relaxation, 127 runs (168 atoms): 163 to 1,431 s each on 16 vCPUs (AMD EPYC, Intel Xeon).", "HSE06 single point, 4 runs (168 atoms): 518 to 877 s each on 16 vCPUs (AMD EPYC, Intel Xeon)."]}